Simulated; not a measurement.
{"formula": "RbInCrBr6", "space_group": "P312", "property": "band gap", "method": {"name": "HSE06, without phonons or spin–orbit coupling", "program": "dft", "known_error": "In our tests on 44 magnetic insulators of 3d metals, HSE06 missed the measured gap, mostly an edge of absorption, by 0.7 eV on average, and was usually too wide."}, "notes": ["Whether the gap is direct is judged in the zone of the magnetic cell, which is twice as large as the crystal's primitive cell and folds its bands.", "HSE06 can hold up moments and open a false gap in a compound that is really a metal, as many with one d electron or a mixed valence are.", "HSE06 with spin–orbit coupling isn't set up here for magnets.", "Spin–orbit coupling, which is left out, may change this gap.", "The remaining notes are on the crystal's structure and ground state.", "r²SCAN+U+rVV10 can choose the wrong magnetic order, or give one to a crystal that really has none."], "caution": "Some of these results are doubtful; see the notes after them.", "values": {"band_gap_eV": 0.92, "gap_type": "direct", "least_direct_gap_eV": 0.92, "band_gap_with_spin_orbit_eV": null, "sizes_of_the_largest_moments_within_atomic_spheres_μB": {"Cr": 2.86, "In": 0.32}}, "structure": {"cell": {"a": 7.055, "c": 7.238}, "sites": [["Rb", "1a", 0, 0, 0], ["In", "1d", "1/3", "2/3", 0.5], ["Cr", "1f", "2/3", "1/3", 0.5], ["Br", "6l", 0.3847, 0.038, 0.2954]], "relaxed_in": "r²SCAN+U+rVV10 (U = 1 eV on Cr)", "starting_structure": "a calculated one from the Alexandria database"}, "ground_state": {"method": "r²SCAN+U+rVV10", "program": "dft", "energy_above_hull_meV_per_atom": 127, "band_gap_eV": 0.24, "magnetic_order": "antiferromagnetic"}, "notes_on_the_results": {"notes": ["Those differ slightly, which adds to the error of any difference between the runs, and can by itself fail a check."]}, "run_times": {"this_property": ["HSE06 single point with band energies, 2 runs (18 atoms, 12 k-points, spin-polarised): 2.5 min (bands at 4 k-points) and 5.8 min (bands at 14 k-points) on 16 vCPUs (Intel Xeon).", "HSE06 single point with band energies (18 atoms, 12 k-points, bands at 4 k-points, spin-polarised): 83 s on 32 vCPUs (Intel Xeon).", "PBEsol+U single point (18 atoms, 4 k-points, spin-polarised): 27 s on 4 vCPUs (Intel Xeon).", "PBEsol+U search for the lowest filling of the orbitals (18 atoms, 4 k-points, spin-polarised, light settings): 10 min on 4 vCPUs (Intel Xeon).", "PBEsol+U single point, 5 runs (18 atoms, 4 k-points, spin-polarised): 17 to 36 s each on 4 vCPUs (Intel Xeon), summing to 2.1 min.", "Together these used 3.8 vCPU-hours."]}}